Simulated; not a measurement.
{"formula": "Eu6NpO12", "space_group": "R-3", "property": "orbital make-up of the electronic states", "method": {"name": "r²SCAN, with Löwdin's projections of the states", "program": "our DFT code", "known_error": "In our tests on 61 crystals, our DFT code and VASP agreed within 0.05 eV on a centre and 1 point on a share nine times in ten, but another choice of orbitals often changes a share by 10 to 60% of itself, and typically moves a centre by 0.1 eV, or by 0.3 for an early metal's d and 0.7 for a metal's p."}, "notes": ["Our DFT code projects the states on free atoms' orbitals, made orthogonal by Löwdin's method, and our own script averages over energy, so counts and shares are approximate.", "A shell's centre is the mean energy of the middle 80% of its filled states, over all its element's atoms, and its marks are the means around their 10% and 90% points. Its count includes its share of the bonds, so a formally empty shell has one too.", "What a shell has below the lowest energy that is counted, as in the 2s bands of N, O and F, is left out, so its count can be short.", "Energies are from the valence-band top, and states are counted down to −12 eV. A shell may have gaps between its marks, so its centre is a mean and needn't be a level. Weight in a distant band can pull a mark far out, and the centre too.", "In reality the 5f states of Np are much changed by spin–orbit coupling and by correlation, which are left out, so their figures are only a rough guide.", "The shares of the highest filled and the lowest empty state are means over any states that are degenerate with them. Those within 0.3 eV can differ, since a flatter band nearby can outweigh that state.", "The rest of the states lies in shells that aren't named, such as most elements' outer s, or in no orbital, as between the atoms. Most metals' empty p shells aren't projected on, so their neighbours' counts and shares take in part of that weight.", "The d shells of Eu and Np are wide enough to take in part of the neighbours' states, so their weight in the filled states can be too high.", "These states are calculated without spin–orbit coupling, which would split Eu 4f.", "The remaining notes are on the crystal's structure and ground state.", "r²SCAN puts Eu's filled 4f levels too high, which narrows the gap of a compound of divalent Eu or closes it, and its volume can be 5% too small. It also binds trivalent Eu too weakly, by about 0.6 eV for each Eu atom beyond its usual error, in our test against measurement.", "A partly filled 5f shell has several states in r²SCAN, and a calculation can end in one that is up to 0.1 eV per atom above the lowest, with another gap and another ranking of the magnetic orders.", "The ground state's moments on neptunium are the spins alone, without the orbital moments that spin–orbit coupling brings. The real moments on neptunium, and their order, may be quite different, or they may vanish.", "r²SCAN puts the filled 5f levels of neptunium too high and the empty ones too low, so the real gap may be much wider than r²SCAN's, as it was by 1.5 to 2 eV in our tests of three dioxides.", "r²SCAN can choose the wrong magnetic order, or give one to a crystal that really has none."], "caution": "The crystal's structure or ground state is in some doubt; see the notes after the results.", "values": {"filled_shells": {"Eu 5d": {"electrons_per_atom": 1.1, "centre_eV": -3.03, "lower_mark_eV": -4.2, "upper_mark_eV": -1.8}, "Eu 4f": {"electrons_per_atom": 6.2, "centre_eV": -0.98, "lower_mark_eV": -2.1, "upper_mark_eV": -0.4}, "Np 6d": {"electrons_per_atom": 1.6, "centre_eV": -4.15, "lower_mark_eV": -4.6, "upper_mark_eV": -3.0}, "Np 5f": {"electrons_per_atom": 3.6, "centre_eV": -2.08, "lower_mark_eV": -3.6, "upper_mark_eV": -0.4}, "O 2p": {"electrons_per_atom": 4.7, "centre_eV": -2.63, "lower_mark_eV": -4.1, "upper_mark_eV": -1.3}}, "shares_within_0.3_eV_of_the_valence_band_top_percent": {"Eu 4f": 71, "O 2p": 23, "Np 5f": 2, "Eu 5d": 2, "the rest": 2}, "shares_within_0.3_eV_of_the_conduction_band_bottom_percent": {"Eu 4f": 85, "O 2p": 11, "Eu 5d": 2, "Np 5f": 1, "the rest": 2}, "shares_of_the_highest_filled_state_percent": {"Eu 4f": 62, "O 2p": 34, "Eu 5d": 1, "Np 5f": 1, "the rest": 2}, "shares_of_the_lowest_empty_state_percent": {"Eu 4f": 91, "O 2p": 5, "Eu 5d": 1, "Np 5f": 1, "the rest": 2}, "other_spins_edge_below_the_valence_band_top_eV": 1.16, "other_spins_edge_above_the_conduction_band_bottom_eV": 1.62, "top_and_bottom_have_opposite_spins": false}, "structure": {"cell": {"a": 10.058, "c": 9.621}, "sites": [["Eu", "18f", 0.0437, 0.2544, 0.6475], ["Np", "3a", 0, 0, 0], ["O", "18f", 0.0319, 0.2242, 0.4003], ["O", "18f", 0.0421, 0.1945, 0.8906]], "relaxed_in": "r²SCAN", "starting_structure": "a guess, made by putting other elements into another crystal's structure, and relaxing or resizing it with learned potentials"}, "ground_state": {"method": "r²SCAN", "program": "our DFT code", "energy_above_hull_meV_per_atom": 0, "magnetic_order": "ferromagnetic", "kind_of_order_is_decided_in_this_method": false}, "notes_on_the_results": {"notes": ["The remaining notes are on the crystal's structure and ground state.", "Its Eu has a moment of about 6 μB, which marks it as trivalent, or nearly so. The real trivalent ion has no moment in its ground state, since its orbital moment, which is left out here, cancels its spin. r²SCAN also puts its one empty majority-spin 4f level at or just above the Fermi level, which closes any real gap or makes it far too narrow.", "The magnetic order is undecided, since the lowest states are too close to rank with confidence."]}, "run_times": {"this_property": ["Our DFT code, r²SCAN single point with density of states (19 atoms, 5×5×5 k-mesh, 9×9×9 k-mesh for the density of states, spin-polarised): 87 s on 16 vCPUs (AMD EPYC)."]}}